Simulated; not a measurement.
{"property": "capture of carriers at a defect's level", "host": "silicon", "formula": "Si", "space_group": "Fd-3m", "defect": "B on a site of Si next to Zn on a site of Si", "symbol": "B_Si–Zn_Si", "level": "(0/-1)", "series": ["Capture at the levels of B_Si–Zn_Si in silicon", "Capture at the (0/-1) level of B_Si in silicon, alone and with a neighbouring defect", "Capture at the (0/-1) level of Zn_Si in silicon, alone and with a neighbouring defect"], "method": "Every value is calculated by DFT, and not measured, in our plane-wave PAW DFT code. Each is under its method's name: the screened hybrid HSE06; DD-r²SCAN, which is r²SCAN with a share of 1/ε∞ = 0.089 of unscreened exact exchange; the middle-range hybrid HISS; or plain r²SCAN, whose gap is too narrow. The cell has 216 sites, on r²SCAN's lattice, with a shifted 2×2×2 k-mesh and smooth cutoffs centred on 300 eV (HSE06 and HISS) and 360 eV (DD-r²SCAN and r²SCAN). Each charge's start came from a search of many sites, shapes and spins in r²SCAN and HSE06, on an earlier build. HSE06 relaxed those starts. To find two states that a downhill path joins, one charge's structure is then given the other charge and relaxed. Each method relaxed both states at those spins, and followed each along the line through the minima, with closed shells kept unpolarised. Lower electronic states were searched for at both minima's structures, and not at the other points. The points take a looser SCF tolerance than the default, which moved a test's energy by under 0.2 meV. Where the carrier leaves its orbital on the defect, the difference of the two curves is extended as a straight line. Levels have Kumagai and Oba's correction (Phys. Rev. B 89, 195205), and count from that method's own band edges. Cross-sections follow Alkauskas, Yan and Van de Walle (Phys. Rev. B 90, 075202), on each method's anharmonic curves. All take HSE06's electron–phonon coupling with the bands within 26 meV of the edge, uncorrected for the cell's charge, and a point charge's Sommerfeld factor at HSE06's harmonic mean mass. That analysis is by our own code. There is no spin–orbit coupling, dispersion term, vibrational entropy or narrowing of the gap by vibrations.", "lab_check": {"result": "This kind missed most of the marks that were set before it was compared with measurements. Only its levels passed. The figures are HSE06's, mostly for Si, Ge and GaN, and no gate oxide or silicon nitride was checked.", "levels": "Passed in HSE06 and DD-r²SCAN, and missed in the other two. 55 of 57 were found, and missed by 0.13 eV on average (10% of the gap), and by up to 0.67. DD-r²SCAN's missed by 0.13, HISS's by 0.18 and r²SCAN's by 0.28. Differences within a host missed by 0.14 eV, which is 90% of their mean size, though those over 0.2 eV had the right sign in 93% of pairs. The only three in oxides (Ga₂O₃ and ZnO) were all about 0.4 eV too shallow (34 to 71% of their depth). HSE06's gaps of GaN and AlN are 8% too narrow, and the other hybrids' 5 to 16% too wide. Oxides' gaps may be further off.", "relaxation_energies": "Missed. 20 were too large by 0.17 eV on average (53% of the measured mean), as an offset and not a factor, and the other hybrids' were larger still. In GaN about 0.07 eV of that comes from how the measured ones are defined. Changes within a host were good to 28%, and those over 0.1 eV had the right sign in 96% of pairs. Ten phonon energies were 37% too low, largely as they leave out the ions beyond the cell.", "light": "Missed. All 16 energies were too low, by 0.45 eV on average (17%; DD-r²SCAN's missed by 12% and HISS's by 11%) and by up to 1.3 in ZnO, though changes over 0.2 eV within a host all had the right sign. Ten widths in GaN were within 11% on average, but their order was unreliable.", "cross_sections": "Missed badly. 30 of 44 got a value. The 16 that release under three times their relaxation energy were off by a median factor of 10, and by up to 10⁵. The other 14 were off by a median factor of about 6,000, and by up to 10¹⁰ or more, nearly all too low, as were all 7 at attractive centres.", "barriers": "Missed. The cross-sections' own had a value for only 11, which missed by 0.02 eV on average, or as much as their size. Of the 16 classical barriers on the curves, 8 were under 0.1 eV, and the rest were 0.12 to 2.3 eV. So a high barrier or a small cross-section here doesn't show that the real capture is slow."}, "known_error": "A random sample, of 69 levels of 25 defects, was repeated in HSE06 in a cell about twice as large, at one k-point. In gaps over 2 eV the levels moved by 0.3% of the gap on average, the relaxation energies by 1.5% of their mean and the barriers by 5% of theirs. In narrower gaps those were 1.3%, 7% and 27%, the last mostly in a few cases. Cross-sections typically moved under twofold, but at worst by over 10⁵ (in Ge). By the later, fuller set of those repeats, about one in nine distances between the minima, and one in seven Huang–Rhys factors, moved by 10% or more. Searching 26 crossings in all coordinates changed their barriers by about 20% of their mean, and lowered 5 by over 0.1 eV. In a small cell, VASP's HSE06 repeated 172 sums of the two relaxation energies to 0.3% of their mean in the wider gaps, and to 0.5% in the narrower. In one more it ended in another electronic state, and was 55% higher. A barrier that rests on an extended curve is rough. Searching 61 defects again, with three times the random moves, found a lower state at 7 of their 183 stable charges (4%).", "definitions": "Q is the mass-weighted distance along the straight line from the higher charge's minimum (x = 0) to the lower's (x = 1). A charge's relaxation energy is its energy at the other's structure above its own minimum. Its phonon energy is from the cell's curvature along Q about that minimum, and its Huang–Rhys factor counts the phonons in its relaxation. A barrier on the curves is the least classical energy at which the two states meet, with the carrier at its band's edge. Tunnelling or a crossing off the line can make a real activation energy far lower, and a repulsive centre's field adds to it. Marcus's is (released − λ)²/4λ, for the mean relaxation energy λ, where the two are within twofold. A capture is inverted if it releases more than the final charge's relaxation energy. Light's energies are vertical ones, between the level and that band's edge. They're given where they lie in the gap and both charges keep the carrier on the defect, and don't show that it glows. A width is at half height, for a Gaussian. It takes one vibration along the line for all those in the cell, and so is narrower than they would give wherever soft and stiff ones both take part. A cross-section is for direct capture by many phonons alone, into one final structure, and is the coefficient over √(3kT/m), with the density-of-states mass. It leaves out capture through excited or hydrogen-like states, other vibrations, Auger capture and light, so a real one can be far larger. The carrier is taken to be in its band, though many oxides trap holes by themselves. A host's atom between the sites, with an empty site beside it, has sometimes just swung aside by about 1 Å, with its bonds whole. A small v is a vacancy.", "notes_with_values_in_HSE06_unless_they_name_another_method": ["Some of these results are doubtful; see the notes after them."], "band_gap_eV": {"HSE06": 1.14, "DD-r²SCAN": 1.15, "HISS": 1.42, "r²SCAN": 0.77}, "level_above_valence_band_eV": {"HSE06": 0.23, "DD-r²SCAN": 0.23, "HISS": 0.34}, "distance_between_the_minima_u½Å": {"HSE06": 1.28, "DD-r²SCAN": 1.19, "HISS": 1.38}, "longest_move_of_an_atom_Å": {"HSE06": 0.08, "DD-r²SCAN": 0.07, "HISS": 0.1}, "states": [{"charge": 0, "net_spin_μB": 1, "structure_in_HSE06": "One Zn lies on a 4-fold site of Si, with 3 Si at 2.36 to 2.48 Å and 1 B at 3.01 Å. One B lies 0.50 Å from a 4-fold site of Si, with 3 Si at 2.04 Å. Those two atoms are 3.01 Å apart.", "relaxation_is_a_rough_one_from_an_extended_curve_in": "HSE06 and DD-r²SCAN", "relaxation_energy_eV": {"HSE06": 0.12, "DD-r²SCAN": 0.1, "HISS": 0.15}, "phonon_energy_meV": {"HSE06": 24, "DD-r²SCAN": 23, "HISS": 25}, "Huang_Rhys_factor": {"HSE06": 5.0, "DD-r²SCAN": 4.1, "HISS": 5.9}}, {"charge": -1, "net_spin_μB": 0, "structure_in_HSE06": "One Zn lies on a 4-fold site of Si, with 3 Si at 2.35 Å. One B lies 0.51 Å from a 4-fold site of Si, with 3 Si at 2.04 Å. Those two atoms are 3.05 Å apart.", "relaxation_energy_eV": {"HSE06": 0.14, "DD-r²SCAN": 0.12, "HISS": 0.19}, "phonon_energy_meV": {"HSE06": 28, "DD-r²SCAN": 27, "HISS": 30}, "Huang_Rhys_factor": {"HSE06": 5.1, "DD-r²SCAN": 4.4, "HISS": 6.2}}], "electron_capture": {"reaction": "B_Si–Zn_Si(0) + e⁻ → B_Si–Zn_Si(-1)", "centre": "neutral", "energy_released_eV": {"HSE06": 0.91, "DD-r²SCAN": 0.92, "HISS": 1.07}, "barrier_rests_on_an_extended_curve_in": "HSE06, DD-r²SCAN and HISS", "barrier_on_the_curves_eV": {"HSE06": 0.84, "DD-r²SCAN": 0.99, "HISS": 0.87}, "Marcus's_barrier_eV": {"HSE06": 1.17, "DD-r²SCAN": 1.55, "HISS": 1.22}, "emitted_light_eV": {"HSE06": 0.77, "DD-r²SCAN": 0.8, "HISS": 0.89}, "its_width_at_0_K_eV": {"HSE06": 0.15, "DD-r²SCAN": 0.14, "HISS": 0.18}, "absorbed_light_that_frees_the_carrier_eV": {"HISS": 1.22}, "doubts_on_the_cross_section": "In HSE06 the capture releases over three times its relaxation energy, where one vibration gives far too little, and other routes usually take over.", "direct_multiphonon_cross_section_at_300_K_cm²": {"HSE06": "under 1e-24", "DD-r²SCAN": "under 1e-24", "HISS": "under 1e-24"}, "in_HSE06": {"coupling_eV_per_u½Å": 0.0064, "coupling_taken_at": "B_Si–Zn_Si(0)", "Sommerfeld_factor_at_300_K": 1.0}}, "hole_capture": {"reaction": "B_Si–Zn_Si(-1) + h⁺ → B_Si–Zn_Si(0)", "centre": "attractive", "energy_released_eV": {"HSE06": 0.23, "DD-r²SCAN": 0.23, "HISS": 0.34}, "barrier_rests_on_an_extended_curve_in": "HSE06, DD-r²SCAN and HISS", "barrier_on_the_curves_eV": {"HSE06": "0.0 to 0.2, by where the extension begins", "DD-r²SCAN": "0.0 to 0.3, by where the extension begins", "HISS": 0.09}, "Marcus's_barrier_eV": {"HSE06": 0.02, "DD-r²SCAN": 0.03, "HISS": 0.05}, "emitted_light_eV": {"HISS": 0.19}, "its_width_at_0_K_eV": {"HISS": 0.13}, "absorbed_light_that_frees_the_carrier_eV": {"HSE06": 0.37, "DD-r²SCAN": 0.35, "HISS": 0.53}, "doubts_on_the_cross_section": "An attractive centre often captures much faster through its hydrogen-like states.", "direct_multiphonon_cross_section_at_300_K_cm²": {"HISS": 6.9e-14}, "in_HSE06": {"coupling_eV_per_u½Å": 0.05, "coupling_taken_at": "B_Si–Zn_Si(0)", "Sommerfeld_factor_at_300_K": 6.9}}, "agreement_between_methods": {"the_level_lies": {"in the gap's lower half": "HSE06, DD-r²SCAN and HISS"}, "the_electron's_capture_is": {"inverted": "HSE06, DD-r²SCAN and HISS"}, "the_hole's_capture_is": {"inverted": "HSE06, DD-r²SCAN and HISS"}, "range_of_λ_among_the_hybrids_as_percent_of_its_mean": 46}, "atoms_in_HSE06": {"orbital_that_takes_the_carrier": "By Löwdin's projections at x = 0.5 and one k-point, which can make like atoms differ, it has 29% on Si6 (mostly p), 7% on Si5 (mostly p) and 6% on Si4 (mostly p), and 20% on the half of the atoms that is furthest from the defect.", "bonds_and_near_distances_that_change_most_Å_from_0_to_-1": ["Si6–Zn1 2.480 → 2.346", "Si13–Si10 2.367 → 2.343", "Si14–Si11 2.367 → 2.343", "Si5–Si8 2.351 → 2.327", "Si9–Si4 2.350 → 2.327", "Si7–Si12 2.371 → 2.356"], "columns": "atom | place at x = 0, in Å from the defect's middle | move to x = 1, in Å | moments at x = 0 and 1, in μB", "nearest_atoms": ["Zn1 | 0.85 -0.85 0.90 | 0.05 -0.05 -0.03 | 0.14 0.00", "B1 | -0.85 0.85 -0.90 | 0.00 0.00 0.00 | 0.01 0.00", "Si1 | -1.82 -0.67 -1.85 | 0.01 -0.01 0.00 | 0.00 0.00", "Si2 | 0.67 1.82 -1.85 | 0.01 -0.01 0.00 | 0.00 0.00", "Si3 | -1.81 1.81 0.63 | 0.01 -0.01 0.01 | 0.01 0.00", "Si4 | -0.65 -2.22 2.09 | 0.01 0.07 0.02 | 0.05 0.00", "Si5 | 2.22 0.65 2.09 | -0.07 -0.01 0.02 | 0.05 0.00", "Si6 | 2.21 -2.21 -0.68 | -0.06 0.06 0.00 | 0.23 0.00", "Si7 | 3.52 -3.52 0.77 | -0.02 0.02 -0.05 | 0.02 0.00", "Si8 | 0.81 1.94 3.46 | 0.00 0.01 0.03 | 0.03 0.00", "Si9 | -1.94 -0.81 3.46 | -0.01 0.00 0.03 | 0.03 0.00", "Si10 | 0.77 -3.52 -1.97 | 0.04 -0.01 -0.02 | 0.03 0.00", "Si11 | 3.52 -0.77 -1.97 | 0.01 -0.04 -0.02 | 0.03 0.00", "Si12 | 4.88 -4.88 -0.60 | 0.00 0.00 0.00 | 0.03 0.00", "Si13 | 2.15 -4.88 -3.33 | 0.00 -0.01 -0.02 | 0.03 0.00", "Si14 | 4.88 -2.15 -3.33 | 0.01 0.00 -0.02 | 0.03 0.00"]}, "curves_in_HSE06": {"columns": "x | Q in u½Å | the cell's energy in eV above its own minimum, of B_Si–Zn_Si(0) | of B_Si–Zn_Si(-1). Brackets mark a point that the curve leaves out, as one charge's electrons are changing their state there or before it, and a dash one that wasn't obtained.", "points": ["-5.09 | -6.54 | 2.372 | –", "-3.66 | -4.69 | 1.383 | –", "-2.36 | -3.03 | 0.592 | (1.319)", "-1.14 | -1.46 | 0.139 | 0.593", "0.00 | 0.00 | 0.000 | 0.141", "0.25 | 0.32 | 0.007 | 0.080", "0.50 | 0.64 | 0.027 | 0.036", "0.75 | 0.96 | (0.057) | 0.009", "1.00 | 1.28 | (0.083) | 0.000", "1.98 | 2.54 | (0.255) | 0.154", "2.90 | 3.72 | – | 0.628", "3.76 | 4.83 | – | 1.430", "4.61 | 5.92 | – | 2.634"]}, "repeats": {"HSE06_in_64_sites_at_one_k_point": {"level_above_valence_band_eV": 0.36, "distance_u½Å": 1.16, "relaxation_energies_eV": [0.11, 0.13], "barriers_eV": {"hole": 0.18}}}, "host_crystal": {"primitive_cell_Å": ["0.0000 2.7221 -2.7221", "-2.7221 -2.7221 0.0000", "0.0000 2.7221 2.7221"], "supercell_matrix": [[-3, -6, -3], [-3, 0, 3], [-3, 0, -3]], "nearest_image_Å": 16.3, "means_over_directions_in_HSE06": {"optical_permittivity": 11.22, "static_permittivity": 11.2}, "masses_of_one_band_and_valley_in_HSE06": {"electron": {"density_of_states": 0.32, "harmonic_mean": 0.26}, "hole": {"density_of_states": 0.57, "harmonic_mean": 0.22}}}, "notes_on_the_results": {"notes_with_values_in_HSE06_unless_they_name_another_method": ["In the search for starts B_Si–Zn_Si(0) had another spin within 0.1 eV, so its spin is undecided.", "In HSE06 and DD-r²SCAN the range of the hole's barrier includes an extension from a point at which two orbitals seem to mix, which tends to be too high.", "In HSE06 and DD-r²SCAN the curves leave out one or more points at or between the minima, from where the energy or slope breaks from their trend, so barriers beyond that are less sure.", "In r²SCAN a carrier spread over the cell on relaxing, so there are no values."]}, "run_times": ["HSE06 relaxation and search for lower electronic states in our DFT code (216 atoms): 69 s on one H100.", "HSE06 relaxation and search for lower electronic states in our DFT code, 2 runs (216 atoms): 32 to 41 s each on one H200.", "HSE06 in our DFT code: both charges' relaxations, the points of both curves, and the searches for lower electronic states, 2 runs (64 to 216 atoms): 57 to 275 s each on one H200.", "HSE06 relaxation of the perfect supercell, and band edges in the primitive cell, in our DFT code, 2 runs (64 to 216 atoms): 11 to 23 s each on one H200.", "HSE06 electron–phonon couplings with the band edges in our DFT code (216 atoms): 201 s on one H200.", "DD-r²SCAN in our DFT code: both charges' relaxations, the points of both curves, and the searches for lower electronic states (216 atoms): 431 s on one H200.", "DD-r²SCAN relaxation of the perfect supercell, and band edges in the primitive cell, in our DFT code (216 atoms): 19 s on one H200.", "HISS in our DFT code: both charges' relaxations, the points of both curves, and the searches for lower electronic states (216 atoms): 297 s on one H200.", "HISS relaxation of the perfect supercell, and band edges in the primitive cell, in our DFT code (216 atoms): 29 s on one H100.", "r²SCAN in our DFT code: both charges' relaxations, the points of both curves, and the searches for lower electronic states (216 atoms): 2,475 s on 32 vCPUs (AMD EPYC).", "r²SCAN relaxation of the perfect supercell, and band edges in the primitive cell, in our DFT code (216 atoms): 34 s on 32 vCPUs (AMD EPYC)."]}